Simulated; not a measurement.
{"formula": "WO(P2O7)", "space_group": "Pnma", "property": "electric field gradients and quadrupole couplings", "method": {"name": "r²SCAN", "program": "dft", "known_error": "In our tests on 74 crystals, 83 quadrupole couplings of various elements lay typically 10% from the measured ones, and within 25% four times in five, though small ones can be far off."}, "notes": ["The gradients are for atoms at rest. Vzz is the tensor's principal value of largest size. A coupling is the size of eQVzz/h, for the isotope's tabulated quadrupole moment Q (Stone, IAEA, INDC(NDS)-0833, 2021). A site's number counts its element's sites in the structure's order.", "Spin–orbit coupling is left out, which can move the gradients at and beside W. In our tests it moved some heavy elements' by next to nothing, and Bi's in Bi₂Se₃ by over half.", "We haven't compared a gradient at W with measurement, so the known error doesn't cover it.", "The remaining notes are on the crystal's structure and ground state.", "The gap in r²SCAN is typically 20 to 30% too narrow, by our tests."], "caution": "Some of these results are doubtful; see the notes after them.", "values": {"sites": {"W": {"Vzz_1e21_V_per_m2": -13.0, "asymmetry": 0.96}, "P1": {"Vzz_1e21_V_per_m2": -3.21, "asymmetry": 0.7}, "P2": {"Vzz_1e21_V_per_m2": -7.7, "asymmetry": 0.49}, "O1": {"Vzz_1e21_V_per_m2": 10.3, "asymmetry": 0.05, "Vzz_axis": "towards a neighbouring P", "isotope": "17O", "quadrupole_coupling_size_MHz": 6.36, "highest_NQR_line_MHz": 1.91}, "O2": {"Vzz_1e21_V_per_m2": 13.4, "asymmetry": 0.36, "Vzz_axis": "at 24° to its shortest bond (to P)", "isotope": "17O", "quadrupole_coupling_size_MHz": 8.28, "highest_NQR_line_MHz": 2.42}, "O3": {"Vzz_1e21_V_per_m2": -6.11, "asymmetry": 0.08, "Vzz_axis": "towards a neighbouring W", "isotope": "17O", "quadrupole_coupling_size_MHz": 3.78, "highest_NQR_line_MHz": 1.13}, "O4": {"Vzz_1e21_V_per_m2": 7.0, "asymmetry": 0.01, "Vzz_axis": "towards a neighbouring P", "isotope": "17O", "quadrupole_coupling_size_MHz": 4.33, "highest_NQR_line_MHz": 1.3}, "O5": {"Vzz_1e21_V_per_m2": 11.3, "asymmetry": 0.2, "Vzz_axis": "towards a neighbouring P", "isotope": "17O", "quadrupole_coupling_size_MHz": 6.98, "highest_NQR_line_MHz": 2.08}, "O6": {"Vzz_1e21_V_per_m2": 10.4, "asymmetry": 0.23, "Vzz_axis": "towards a neighbouring P", "isotope": "17O", "quadrupole_coupling_size_MHz": 6.43, "highest_NQR_line_MHz": 1.91}}}, "structure": {"cell": {"a": 10.396, "b": 5.197, "c": 11.496}, "sites": [["W", "4c", 0.1812, 0.25, 0.1384], ["P", "4c", 0.0341, 0.25, 0.8526], ["P", "4c", 0.1244, 0.25, 0.6147], ["O", "4c", 0.1012, 0.25, 0.9669], ["O", "4c", 0.1403, 0.25, 0.755], ["O", "4c", 0.2384, 0.25, 0.2755], ["O", "4c", 0.4918, 0.25, 0.9239], ["O", "8d", 0.0482, 0.5103, 0.1677], ["O", "8d", 0.2102, 0.0154, 0.5797]], "relaxed_in": "r²SCAN", "starting_structure": "a calculated one from the Alexandria database"}, "ground_state": {"method": "r²SCAN", "program": "dft", "energy_above_hull_meV_per_atom": 23, "magnetic_order": "none"}, "notes_on_the_results": {"notes": ["By Löwdin's projections, O2's p orbital along the axis of Vzz holds 1.48 electrons, and the two across it 1.80 each on average; O5's p orbital along the axis of Vzz holds 1.53 electrons, and the two across it 1.77 each on average; O6's p orbital along the axis of Vzz holds 1.51 electrons, and the two across it 1.74 each on average. These counts move charge from anions to cations, so they compare only between sites with like neighbours, and to about 0.03 electron. In our tests such counts followed large changes of a gradient, but not always those of about 10%.", "Where the asymmetry is near 1, Vzz's sign and axis say little.", "The remaining notes are on the crystal's structure and ground state.", "The crystal's relaxation began in space group P2_12_12_1 with 44 atoms in the primitive cell, and ended within 0.03 Å of the higher symmetry of space group Pnma.", "Started from a learned potential's guess instead, DFT relaxes the crystal into another form, with space group Pnma and 12.57 Å³ per atom, which is 8 meV per atom lower.", "The crystal lies 23 meV per atom above another structure of this formula, one from the Materials Project in space group C2/m."]}, "run_times": {"this_property": ["r²SCAN single point with electric field gradients (44 atoms, 72 k-points): 17 s on 16 vCPUs (AMD EPYC).", "r²SCAN single point (44 atoms, 72 k-points): 51 s on 16 vCPUs (Intel Xeon).", "Together these used 18 vCPU-minutes."]}}